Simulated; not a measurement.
{"formula": "Al2V4O9", "space_group": "C2/c", "property": "vacancy", "of": {"defect": "Al vacancy", "charge": 0}, "method": {"name": "r²SCAN+U (U = 1 eV on V) supercell, relaxed in a fixed cell", "program": "dft", "known_error": ""}, "notes": ["Only the neutral defect was calculated, though in a crystal with a gap a charged one may cost less.", "The remaining notes are on the crystal's structure and ground state.", "In our tests on oxides, the gap in r²SCAN with a U missed measured ones by 0.5 eV on average, and was about as often too wide as too narrow.", "r²SCAN+U can choose the wrong magnetic order, or give one to a crystal that really has none.", "With a U, an order of the d orbitals can distort a crystal far more than it really does."], "caution": "The crystal's structure or ground state is in some doubt; see the notes after the results.", "values": {"formation_energy_with_its_atom_put_in_its_element_eV": null, "element_as": null, "change_of_net_moment_muB": null}, "structure": {"cell": {"a": 8.612, "b": 4.951, "c": 13.522, "beta": 90.79}, "sites": [["Al", "8f", 0.001, 0.0047, 0.1504], ["V", "8f", 0.1643, 0.5, 0.0169], ["V", "8f", 0.165, 0.4909, 0.8139], ["O", "4e", 0, 0.2917, 0.25], ["O", "8f", 0.0098, 0.3272, 0.914], ["O", "8f", 0.1467, 0.1419, 0.7525], ["O", "8f", 0.1605, 0.1953, 0.4141], ["O", "8f", 0.1735, 0.1471, 0.0859]], "relaxed_in": "r²SCAN+U (U = 1 eV on V)", "starting_structure": "a calculated one from the Alexandria database"}, "ground_state": {"method": "r²SCAN+U", "program": "dft", "energy_above_hull_meV_per_atom": 30, "magnetic_order": "antiferromagnetic", "kind_of_order_is_decided_in_this_method": false}, "notes_on_the_results": {"notes": ["Its energy isn't settled. It changes how the orbitals are filled over 5.3 Å away, so the supercell has left the crystal's state. In a supercell of 120 atoms that repeats every 9.9 Å, the calculation gave 5.84 eV for the vacancy, against fcc Al (space group Fm-3m). The vacancy is set against the supercell relaxed without it, which lies 0.20 eV under the undistorted crystal. The cell's net moment changed by 1.00 μB. A lone vacancy's energy in this crystal may be very different, so nothing here counts as a value. A learned potential (PET-OMat) gave DFT its first guess. Four further starting structures for DFT had a new bond between two of the vacancy's anions, or one anion moved into the empty site. Those gave no clearly lower form.", "The remaining notes are on the crystal's structure and ground state.", "The crystal's relaxation began in space group P-3c1 with 30 atoms in the primitive cell, and didn't keep that symmetry.", "The magnetic order is undecided, since the states that were compared may fill their orbitals differently.", "In rougher runs, whose k-points may differ, another magnetic order lies only 2.2 meV per V above the one that is given, and has a gap in r²SCAN+U that is about 0.5 eV wider.", "Against the structure on which the magnetic orders were first compared, the lowest one's relaxation shifts atoms by up to 0.05 Å."]}, "run_times": {"this_property": ["The learned potential PET-OMat, relaxations of a supercell with a vacancy (119 atoms, 1 defect position): 71 s on 16 vCPUs (AMD EPYC).", "r²SCAN+U relaxation in a fixed cell, 19 runs (15 k-points, spin-polarised): from 7.7 min (120 atoms, 8 steps) to 41 min (119 atoms, 46 steps) on 16 vCPUs (AMD EPYC), summing to 8.0 h.", "r²SCAN+U single point, 4 runs (spin-polarised): from 21 s (60 atoms, 30 k-points) to 7.8 min (120 atoms, 36 k-points) on 16 vCPUs (AMD EPYC), summing to 14 min.", "Together these used 132 vCPU-hours.", "Its runs, timed or not, include those on the perfect crystal, but not any shared ones behind its element's energy."]}}